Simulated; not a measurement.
{"formula": "Pd2CrTe6", "space_group": "C2/m", "property": "magnetic ground state among collinear orders", "method": {"name": "r²SCAN+rVV10", "program": "dft", "known_error": "On metals of V to Ni other than oxides and halides in our tests, it told rightly whether a magnet has a net moment or is an antiferromagnet in 82 of 96, made strong magnets' net moments 14% too large on average, and gave moments to 13 of 22 that have no magnetic order. Its competing phases and elements may have used any of our builds. Put on one zero, their energies agreed within 0.13 meV per atom in nine of ten, but about one magnetic run in fifty ended in another state."}, "notes": ["The moments are spins alone, and a site's is that within a sphere whose radius is about 0.4 of its atom's shortest bond.", "A label such as Te2 counts that element's sites, in the structure's order.", "The values with spin–orbit coupling rest on a further run, with no atom moved and the spins started along c. All the others leave it out.", "The polarisation is averaged over about 0.1 eV.", "Moments that are too large can reverse the polarisation's sign, as they do in iron.", "In our tests, without rVV10, r²SCAN made most magnetic metals' net moments too large, a few by over half. A weak moment can be several times too large, and even a large one may not be real."], "caution": "Some of these results are doubtful; see the notes after them.", "values": {"magnetic_order": "ferromagnetic", "kind_of_order_is_decided_in_this_method": false, "net_moment_μB_per_formula_unit": 2.78, "magnetisation_T": 0.13, "site_moments_μB": {"Cr": 3.03, "Te2": -0.07, "Te3": -0.11}, "spin_polarisation_at_fermi_level_percent": 21, "with_spin_orbit": {"sizes_of_spin_moments_μB": {"Cr": 3.04}, "net_spin_moment_μB_per_formula_unit": 2.84}, "without_it_on_the_same_k_points": {"sizes_of_spin_moments_μB": {"Cr": 3.03}, "net_spin_moment_μB_per_formula_unit": 2.75}, "list_of_orders": [{"order": "parallel spins", "energy_meV_per_magnetic_atom": 0}, {"order": "spins opposed in none of the Cr–Cr pairs at 3.96 Å, none at 6.41 Å and all at 10.29 Å", "energy_meV_per_magnetic_atom": 1.2}, {"order": "spins opposed in none of the Cr–Cr pairs at 3.96 Å, all at 6.41 Å and none at 10.29 Å", "energy_meV_per_magnetic_atom": 5.0}, {"order": "spins opposed in none of the Cr–Cr pairs at 3.96 Å, all at 6.41 Å and all at 10.29 Å", "energy_meV_per_magnetic_atom": 5.1}, {"order": "spins opposed in all of the Cr–Cr pairs at 3.96 Å, half at 6.41 Å and half at 10.29 Å", "energy_meV_per_magnetic_atom": 45}]}, "structure": {"cell": {"a": 12.149, "b": 3.981, "c": 12.393, "beta": 126.29}, "sites": [["Pd", "4i", 0.3336, 0, 0.6688], ["Cr", "2a", 0, 0, 0], ["Te", "4i", 0.0965, 0, 0.4241], ["Te", "4i", 0.2445, 0, 0.2435], ["Te", "4i", 0.4212, 0, 0.09]], "relaxed_in": "r²SCAN+rVV10", "starting_structure": "a calculated one from the Alexandria database"}, "ground_state": {"method": "r²SCAN+rVV10", "program": "dft", "energy_above_hull_meV_per_atom": 48}, "notes_on_the_results": {"notes": ["By their coarse meshes of k-points, the list's energies can be several meV off.", "The magnetic order is undecided, since an opposed order that is relaxed from the starting structure is too close to parallel spins to rank. The values are for the lowest order of this shape.", "This is the lowest state found from ten collinear starts. The list's distances and energies, per Cr, are from rougher runs with fewer k-points, on the structure relaxed from parallel spins. With the two compared states relaxed and with the full k-points, the best other state of this shape lies 2.7 meV per Cr higher. The list leaves out further states, from +21 up.", "From the starting structure, an opposed order ends in a cell of another shape, which differs from this one by a strain of up to 5%, and lies within 8 meV per Cr of the ground state. That is too close to rank with confidence.", "Spin–orbit coupling takes the ground state's density of states at the Fermi level from 0.32 to 0.26 per eV per atom."]}}